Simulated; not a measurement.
{"material": "amorphous Ge₂₈Se₄₆Te₂₆", "family": "infrared chalcogenide glasses", "design": {"base": "Se", "second": "Ge", "second_percent": 28, "third": "Te", "third_percent": 26, "fourth": null, "fourth_percent": 0}, "nominal_atomic_percent": {"Ge": 28.0, "Se": 46.0, "Te": 26.0}, "method": "One cell of this glass, which learned potentials quenched from the melt and DFT then relaxed. One cell's values scatter about the glass's. The melts were cooled under a load, which was chosen to bring six trial glasses near their measured densities. So fast a quench leaves more disorder than a real glass has, and the composition may really crystallise or unmix. VASP then calculated the cells in r²SCAN+rVV10 at one k-point, without spin. A cell counts as relaxed if no force is over 0.15 eV/Å. A learned potential proposes how the ions follow a strain or a field, and directions in which it slides are pinned. That can leave one cell's modulus a fifth too high. The moduli are Voigt's averages, an upper bound. Neighbours are counted within 0.4 Å of the sum of their covalent radii but not across four-membered rings, and their means are over the atoms. The mean bond length averages each kind of bond's median. The formation energy is from the elements' crystals and molecules, whose runs had their own cutoff and k-meshes, with no correction. The electrons' responses are plain r²SCAN's. The spectrum is of independent electrons on a finer mesh, with the empty bands raised by HSE06's shift. Tauc's line is fitted where α is 100,000 to 400,000 per cm. The index is at 1550 nm, from that spectrum alone. The index leaves out the defects' absorption, below the Tauc gap or under 0.25 eV in r²SCAN. A nearly gapless cell's index can be a fifth from the others'.", "check_against_measurements": {"summary": "Against measurements on chalcogenide films and glasses, this method's mean error, and its root-mean-square error in a change, were: density 3% low and 4% (32 cases, and 1 with no value); Young's modulus 14% low and 20% (32 cases); index 7% high and 11% (18 cases); dielectric constant κ 4% high and 24% (8 cases, and 2 with no value); Tauc gap 22% low and 29% (27 cases). Over amorphous materials of all sorts, they were 1% high and 2% for 50 bond lengths, and 1% high and 13% for 53 coordination numbers. Between like materials the Tauc gap did no better than predicting no change. There were too few cases to judge dielectric constant κ. No formation energy or thermal conductivity was compared.", "properties": {"density": {"bar": "met", "least_change_taken_as_resolved": "10%"}, "Young's modulus": {"bar": "missed, with an error in a change of 20%, against a bar of 13% and 44% for predicting no change", "least_change_taken_as_resolved": "22%"}, "refractive index": {"bar": "missed, with an error in a change of 11%, against a bar of 3.5% and 22% for predicting no change", "least_change_taken_as_resolved": "13%"}, "mean bond length": {"bar": "missed, with an error in a change of 2.7% among films, against a bar of 2% and 22% for predicting no change", "least_change_taken_as_resolved": "4%"}, "mean coordination number": {"bar": "missed, with an error in a change of 13% (15% among films), against a bar of 10% and 69% for predicting no change", "least_change_taken_as_resolved": "17%"}}, "failed": {"Tauc gap, between like materials": "an error in a change of 29%, against a bar of 9% and 24% for predicting no change"}}, "atoms_in_the_cell": {"Ge": 28, "Se": 46, "Te": 26}, "density_g_per_cm3": 4.65, "youngs_modulus_gpa": 17.054, "mean_coordination": 2.58, "mean_bond_length_angstrom": 2.472, "formation_energy_ev_per_atom": -0.115, "refractive_index": 2.91, "tauc_gap_ev": 1.314, "bulk_modulus_gpa": 13.888, "shear_modulus_gpa": 6.583, "hse06_gap_between_levels_at_gamma_ev": 0.313, "failures": ["It gave no response to a field. Its gap in r²SCAN is under 0.25 eV, which is too narrow for a finite field."], "structure_from_the_learned_potential": {"cubic_cell_side_angstrom": 14.747, "positions_angstrom": {"Ge": [[5.733, 6.667, 9.289], [2.822, 2.016, 14.474], [5.388, 2.568, 4.713], [7.944, 3.976, 10.047], [14.412, 10.305, 12.609], [10.853, 12.786, 4.077], [3.619, 7.124, 7.059], [12.026, 4.69, 1.334], [4.473, 4.014, 1.415], [13.628, 7.86, 0.477], [8.694, 0.968, 4.647], [9.29, 9.815, 3.302], [6.682, 1.139, 7.792], [14.292, 11.474, 3.867], [8.638, 6.76, 2.404], [12.954, 7.611, 8.315], [7.03, 9.997, 1.134], [2.414, 8.296, 13.933], [0.82, 5.781, 8.977], [9.057, 7.356, 9.041], [10.671, 10.499, 10.049], [5.328, 7.171, 14.487], [12.204, 12.734, 11.509], [13.597, 0.222, 4.329], [14.458, 2.01, 1.526], [1.764, 2.78, 10.899], [14.684, 0.722, 9.663], [10.141, 4.256, 3.989]], "Se": [[3.754, 0.869, 4.983], [12.268, 11.607, 2.59], [8.886, 8.851, 7.22], [14.506, 1.853, 11.739], [11.668, 6.593, 14.728], [8.264, 1.682, 9.498], [4.627, 0.21, 8.633], [1.097, 0.508, 0.294], [4.044, 7.238, 12.524], [1.833, 5.132, 11.036], [7.026, 8.865, 3.278], [2.024, 10.554, 13.491], [7.389, 7.745, 10.638], [9.161, 11.024, 1.242], [5.942, 6.575, 6.925], [3.667, 7.943, 1.262], [8.373, 5.61, 4.624], [12.512, 8.528, 6.231], [5.599, 4.482, 10.242], [12.051, 13.89, 5.779], [0.695, 13.553, 3.754], [7.319, 8.417, 14.155], [10.715, 8.025, 3.238], [13.035, 10.027, 14.657], [14.078, 12.809, 12.881], [9.188, 5.125, 8.315], [6.128, 3.222, 6.856], [7.779, 14.325, 6.349], [12.542, 0.902, 2.323], [11.16, 8.048, 10.118], [1.585, 2.121, 8.621], [9.863, 3.734, 1.655], [12.644, 11.641, 9.405], [2.243, 5.167, 7.156], [4.75, 1.666, 1.104], [6.256, 5.048, 0.234], [3.009, 8.301, 5.148], [13.509, 3.483, 14.678], [3.779, 8.055, 9.27], [9.47, 14.317, 2.888], [7.164, 2.07, 3.213], [9.383, 11.289, 5.162], [10.325, 2.436, 5.525], [0.464, 6.987, 13.649], [2.339, 4.289, 0.379], [10.516, 11.212, 12.286]], "Te": [[1.122, 3.271, 3.325], [0.454, 8.343, 9.387], [0.996, 13.082, 9.731], [9.317, 4.262, 12.235], [14.595, 7.747, 2.926], [1.181, 13.327, 6.961], [13.115, 5.022, 8.448], [4.707, 12.058, 11.65], [4.591, 13.692, 3.486], [5.102, 11.632, 0.662], [1.196, 10.091, 2.446], [2.636, 10.768, 6.125], [11.133, 0.346, 11.066], [5.175, 11.811, 5.365], [5.059, 12.464, 8.943], [8.487, 10.88, 8.701], [9.77, 0.351, 13.929], [12.642, 5.063, 3.83], [14.187, 10.73, 6.437], [12.376, 0.904, 8.565], [14.598, 2.232, 5.584], [3.792, 1.698, 12.105], [7.277, 13.491, 14.621], [7.137, 13.31, 11.872], [4.455, 4.851, 3.868], [7.889, 2.317, 13.519]]}}, "structure_relaxed_by_dft": {"cubic_cell_side_angstrom": 14.748, "positions_angstrom": {"Ge": [[5.801, 6.63, 9.184], [2.853, 2.028, 14.461], [5.431, 2.598, 4.711], [7.971, 3.905, 10.03], [14.177, 10.282, 12.484], [10.906, 12.83, 4.127], [3.669, 7.134, 6.977], [12.061, 4.609, 1.312], [4.423, 4.131, 1.406], [13.585, 7.85, 0.38], [8.756, 1.008, 4.681], [9.329, 9.913, 3.243], [6.661, 1.124, 7.79], [14.313, 11.49, 3.947], [8.787, 6.791, 2.403], [13.092, 7.578, 8.315], [6.997, 9.901, 1.154], [2.335, 8.393, 13.752], [0.994, 5.778, 9.042], [9.194, 7.226, 8.966], [10.512, 10.498, 9.95], [5.315, 7.253, 14.348], [11.967, 12.823, 11.46], [13.622, 0.235, 4.377], [14.493, 1.954, 1.506], [1.864, 2.763, 10.882], [14.66, 0.773, 9.707], [10.223, 4.258, 4.022]], "Se": [[3.786, 0.882, 4.969], [12.315, 11.665, 2.624], [9.07, 8.644, 7.074], [14.57, 1.96, 11.772], [11.666, 6.488, 14.677], [8.214, 1.582, 9.55], [4.632, 0.137, 8.643], [1.167, 0.471, 0.274], [4.075, 7.471, 12.369], [2.121, 5.097, 11.038], [7.151, 8.759, 3.305], [1.864, 10.614, 13.259], [7.514, 7.566, 10.581], [8.97, 11.189, 1.226], [6.005, 6.583, 6.808], [3.637, 8.056, 1.097], [8.55, 5.714, 4.681], [12.659, 8.354, 6.206], [5.625, 4.451, 10.182], [12.091, 13.912, 5.859], [0.737, 13.571, 3.842], [7.381, 8.411, 14.119], [10.827, 8.19, 3.114], [12.862, 9.97, 14.569], [13.803, 12.774, 12.888], [9.291, 4.967, 8.302], [6.097, 3.225, 6.892], [7.762, 14.346, 6.316], [12.584, 0.864, 2.34], [11.195, 8.093, 10.122], [1.597, 2.121, 8.61], [9.916, 3.621, 1.722], [12.397, 11.78, 9.314], [2.33, 5.159, 7.149], [4.771, 1.794, 1.147], [6.188, 5.128, 0.161], [2.904, 8.356, 5.132], [13.507, 3.387, 14.638], [3.907, 8.108, 9.161], [9.506, 14.336, 2.928], [7.227, 2.115, 3.237], [9.426, 11.298, 5.166], [10.382, 2.458, 5.595], [0.426, 7.004, 13.52], [2.292, 4.303, 0.331], [10.136, 11.358, 12.107]], "Te": [[1.157, 3.217, 3.302], [0.58, 8.341, 9.421], [0.901, 13.116, 9.879], [9.36, 4.197, 12.213], [14.625, 7.739, 2.808], [1.145, 13.309, 7.103], [13.274, 5.002, 8.673], [5.015, 11.829, 11.669], [4.481, 13.638, 3.535], [4.796, 11.253, 0.677], [1.184, 10.13, 2.469], [2.795, 10.756, 6.202], [11.226, 0.602, 11.279], [5.314, 11.769, 5.364], [5.188, 12.427, 8.983], [8.354, 10.613, 8.507], [9.482, 0.128, 13.939], [12.7, 5.106, 3.776], [14.249, 10.786, 6.525], [12.296, 0.991, 8.711], [14.603, 2.27, 5.593], [3.874, 1.657, 12.113], [6.185, 13.588, 0.474], [6.997, 13.654, 12.536], [4.516, 4.918, 3.878], [7.915, 2.334, 13.627]]}}, "run_times": ["melt and quench on a learned NEP in LAMMPS, and an anneal on PET-MAD-S 1.6, 6 runs (100 atoms): 914 to 1,133 s each on 4 vCPUs (AMD EPYC).", "r²SCAN+rVV10 relaxation in VASP, 6 runs (100 atoms): 544 to 2,265 s each on 16 vCPUs (AMD EPYC, Intel Xeon).", "r²SCAN response to a field in VASP, 3 runs (100 atoms): 1,851 to 3,055 s each on 16 vCPUs (AMD EPYC, Intel Xeon).", "r²SCAN+rVV10 force constants in VASP, 3 runs (100 atoms): 550 to 769 s each on 16 vCPUs (AMD EPYC, Intel Xeon).", "r²SCAN+rVV10 elastic constants in VASP, 6 runs (100 atoms): 871 to 1,412 s each on 16 vCPUs (AMD EPYC, Intel Xeon).", "HSE06 levels in VASP, 4 runs (100 atoms): 195 to 344 s each on 16 vCPUs (AMD EPYC, Intel Xeon).", "r²SCAN optical spectrum in VASP, 4 runs (100 atoms): 481 to 797 s each on 16 vCPUs (AMD EPYC, Intel Xeon).", "r²SCAN response to a field in VASP, with no result: 96 s on 16 vCPUs (AMD EPYC)."]}